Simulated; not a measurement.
{"formula": "YAlTe2", "space_group": "Pm", "property": "effective masses", "method": {"name": "r²SCAN+rVV10 without spin–orbit coupling or phonons, as the bare bands' conductivity masses, averaged over each edge's carriers at 300 K", "program": "The DFT code and BoltzTraP2 26.3.1", "known_error": "Our tests don't cover masses that fail their checks, or that are from a gap under 0.1 eV."}, "caution": "Some of these results are doubtful; see the notes after them.", "structure": {"cell": {"a": 4.261, "b": 4.252, "c": 6.21, "beta": 109.81}, "sites": [["Y", "1a", 0, 0, 0], ["Al", "1b", 0.2663, 0.5, 0.384], ["Te", "1a", 0.715, 0, 0.4076], ["Te", "1b", 0.4199, 0.5, 0.8376]], "relaxed_in": "r²SCAN+rVV10", "starting_structure": "a calculated one from the Alexandria database"}, "values": {"electron_mass_mₑ": null, "hole_mass_mₑ": null}, "ground_state": {"method": "r²SCAN+rVV10", "program": "dft", "energy_above_hull_meV_per_atom": 85, "magnetic_order": "none"}, "notes_on_the_results": {"notes": ["Carrier masses, by BoltzTraP2 on the DFT code's bands in r²SCAN+rVV10 without spin–orbit coupling, whose gap is 0.08 eV. They are averaged over the carriers in all of a band edge's valleys at 300 K, with one relaxation time. Below, k is in the reciprocal axes of the conventional cell. The figures in these notes are only a guide, and aren't given as values.", "Electrons, whose edge lies at the zone-boundary point k = (0.5, 0, −0.5): 0.051 mₑ along b, 0.22 at 7° from a and 0.83 at 7° from the normal to the ab plane, with a harmonic mean of 0.12. Their density-of-states mass, with all bands and valleys, is 0.44 mₑ. At the edge's own wavevector, the next band lies 1.30 eV higher. Among the states within 0.1 eV of the edge, that vertical distance falls to about 0.79 eV.", "Holes, whose edge lies at a point near k = (0.45, 0, −0.26): 0.026 mₑ along b, 0.24 at 4° from the normal to the bc plane and 0.46 at 4° from c, with a harmonic mean of 0.067. Their density-of-states mass, with all bands and valleys, is 0.19 mₑ. At the edge's own wavevector, the next band lies 2.21 eV lower. Among the states within 0.1 eV of the edge, that vertical distance falls to about 2.02 eV.", "The interpolation failed our checks on a uniform k-mesh of 490 points, so these masses are from one of 1,350, with any finer points near the band edges.", "With a gap under 0.1 eV the masses are unsure, since a slight error in the levels could close it, or change a light mass greatly.", "A check of the slopes at some points suggests that the interpolation makes the holes about 14% too heavy.", "The remaining notes are on the crystal's structure and ground state.", "In r²SCAN+rVV10, a gap as narrow as this crystal's is often half the real one, or less."]}, "run_times": {"this_property": ["r²SCAN+rVV10 single point with band energies, 5 runs (4 atoms, 216 k-points): from 8 s (bands at 1 k-point) to 17 s (bands at 256 k-points) on 4 vCPUs (AMD EPYC), summing to 65 s.", "r²SCAN+rVV10 single point with band energies, 7 runs (4 atoms, 216 k-points): from 7 s (bands at 380 k-points) to 10 s (bands at 320 k-points) on 16 vCPUs (AMD EPYC), summing to 55 s.", "BoltzTraP2, band interpolation and Boltzmann transport (4 atoms, 2 bands, 650 irreducible k-points): 10 s on 4 vCPUs (AMD EPYC).", "BoltzTraP2, band interpolation and Boltzmann transport (4 atoms, 2 bands, 1,854 irreducible k-points): 49 s on 32 vCPUs (AMD EPYC).", "Together these used 46 vCPU-minutes."]}}